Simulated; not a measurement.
{"formula": "TiIrSn", "space_group": "F-43m", "property": "magnetocrystalline anisotropy and orbital moments", "method": {"name": "r²SCAN with spin–orbit coupling, by second variation with a local stand-in for r²SCAN's exchange–correlation kernel in the spins' response", "program": "dft", "known_error": "We haven't tested its orbital moments against measurements."}, "notes": ["Orbital moments are means over a site's atoms, within atomic spheres, in second variation, and positive where parallel to the atom's spin.", "The finest k-mesh has 729 points, with 45 empty bands and a smearing of 0.1 eV.", "The remaining notes are on the crystal's structure and ground state.", "The crystal lies 59 meV per atom above another structure of this formula, one built by analogy with a form of TiRhSn, in space group Cm.", "r²SCAN can give a metal moments that are too large, or that the real one lacks, and can choose the wrong order."], "caution": "The crystal's structure or ground state is in some doubt; see the notes after the results.", "structure": {"cell": {"a": 6.172}, "sites": [["Ti", "4a", 0, 0, 0], ["Ir", "4c", 0.25, 0.25, 0.25], ["Sn", "4b", 0.5, 0.5, 0.5]], "relaxed_in": "r²SCAN", "starting_structure": "a calculated one from the Materials Project"}, "values": {"anisotropy_constant_MJ_per_m3": null, "spin_magnetisation_T": 0.19, "orbital_moments_μB": {"spins along a": {"Ti": -0.059}}}, "ground_state": {"method": "r²SCAN", "program": "dft", "energy_above_hull_meV_per_atom": 59, "magnetic_order": "ferromagnetic"}, "notes_on_the_results": {"notes": ["Spin–orbit coupling is added to the collinear state by second variation. In r²SCAN the spin moments within atomic spheres are Ti 0.60, Sn 0.04 μB.", "The crystal and its order are cubic, so to second order in the coupling no direction is favoured. The fourth-order constant that is left isn't calculated. In a metal it is usually some hundredths of a MJ/m³, but can be much more where an atom has a large orbital moment.", "The remaining notes are on the crystal's structure and ground state.", "Spin–orbit coupling takes the ground state's density of states at the Fermi level from 0.86 to 1.04 per eV per atom. So large a change may come from a sharp peak, and is then unreliable."]}, "run_times": {"this_property": ["r²SCAN single point with force-theorem magnetic anisotropy (3 atoms, 9×9×9 k-mesh, spin-polarised): 21 s on 4 vCPUs (AMD EPYC)."]}}